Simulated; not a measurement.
{"formula": "Sr2IrO3", "space_group": "Immm", "property": "Mössbauer parameters", "of": {"nucleus": "193Ir"}, "method": {"name": "r²SCAN", "program": "dft", "known_error": "These runs use's own PAW data, which differ from the ground state's."}, "notes": ["Spin–orbit coupling is left out, which can move the gradients at and beside Ir. In our tests it moved some heavy elements' by next to nothing, and Bi's in Bi₂Se₃ by over half."], "structure": {"cell": {"a": 3.667, "b": 3.825, "c": 12.954}, "sites": [["Sr", "4i", 0, 0, 0.3514], ["Ir", "2a", 0, 0, 0], ["O", "2d", 0.5, 0, 0.5], ["O", "4i", 0, 0, 0.1614]], "relaxed_in": "r²SCAN", "starting_structure": "a calculated one from the Alexandria database"}, "values": {"sites": {"Ir": {"isomer_shift_mm_per_s": -0.45, "quadrupole_splitting_mm_per_s": -1.18, "Vzz_1e21_V_per_m2": -7.64, "asymmetry": 0.06, "Vzz_axis": "along c (towards a neighbouring O)"}}}, "ground_state": {"method": "r²SCAN", "program": "dft", "energy_above_hull_meV_per_atom": 97, "magnetic_order": "none"}, "notes_on_the_results": {"notes": ["The parameters are for atoms at rest. Velocities are for the γ ray of 73 keV. The splitting has the sign of eQVzz, for the ground level's tabulated quadrupole moment Q of +751 mb (Stone, IAEA, INDC(NDS)-0833, 2021).", "By Löwdin's projections in the DFT code, Ir's d orbitals hold 7.52 electrons, and dxy + dx²−y² − (dxz + dyz)/2 − dz² is +0.19, with z along the axis of Vzz. These counts move charge from anions to cations, so they compare only between sites with like neighbours, and to about 0.03 electron. A positive imbalance makes Vzz more positive, but uneven p orbitals, which aren't counted, often outweigh it.", "The isomer shift is against Ir metal, from the density at the nucleus by a straight line that is fitted to the measured shifts of 7 sites. So few sites make the known error itself unsure, and five of them are complex ions, which we calculated in salts of our own choice.", "The remaining notes are on the crystal's structure and ground state.", "Spin–orbit coupling takes the ground state's density of states at the Fermi level from 0.25 to 0.31 per eV per atom."]}, "run_times": {"this_property": ["r²SCAN single point with electric field gradients (6 atoms, 4,608 k-points): 73 s on 4 vCPUs (Intel Xeon).", "r²SCAN single point with electric field gradients on a coarser k-mesh as a check (6 atoms, 2,304 k-points): 63 s on 4 vCPUs (Intel Xeon).", "r²SCAN single point (6 atoms, 1,125 k-points): 20 s on 4 vCPUs (AMD EPYC).", "Together these used 10 vCPU-minutes."]}}